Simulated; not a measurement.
{"formula": "Ni2TiGa", "space_group": "P6_3/mmc", "property": "orbital make-up of the electronic states", "method": {"name": "r²SCAN, with Löwdin's projections of the states", "program": "our DFT code", "known_error": "In our tests on 61 crystals, our DFT code and VASP agreed within 0.05 eV on a centre and 1 point on a share nine times in ten, but another choice of orbitals often changes a share by 10 to 60% of itself, and typically moves a centre by 0.1 eV, or by 0.3 for an early metal's d and 0.7 for a metal's p."}, "notes": ["Our DFT code projects the states on free atoms' orbitals, made orthogonal by Löwdin's method, and our own script averages over energy, so counts and shares are approximate.", "A shell's centre is the mean energy of the middle 80% of its filled states, over all its element's atoms, and its marks are the means around their 10% and 90% points. Its count includes its share of the bonds, so a formally empty shell has one too.", "Energies are from the Fermi level, and states are counted down to −12 eV, or −17 for Ti 3d, Ga 4s and Ga 4p. A shell may have gaps between its marks, so its centre is a mean and needn't be a level. Weight in a distant band can pull a mark far out, and the centre too.", "Densities of states are of both spins, and are converged to about 5%, except beside narrow peaks and in dips. Those at the Fermi level are averaged over about 0.1 eV, so beside a steep edge they take in its tail.", "The rest of the states lies in shells that aren't named, such as most elements' outer s, or in no orbital, as between the atoms. Most metals' empty p shells aren't projected on, so their neighbours' counts and shares take in part of that weight."], "values": {"filled_shells": {"Ni 3d": {"electrons_per_atom": 8.8, "centre_eV": -2.38, "lower_mark_eV": -3.8, "upper_mark_eV": -1.0}, "Ti 3d": {"electrons_per_atom": 2.9, "centre_eV": -2.5, "lower_mark_eV": -5.1, "upper_mark_eV": -0.5}, "Ga 4s": {"electrons_per_atom": 1.3, "centre_eV": -7.52, "lower_mark_eV": -9.1, "upper_mark_eV": -3.5}, "Ga 4p": {"electrons_per_atom": 2.8, "centre_eV": -3.52, "lower_mark_eV": -6.0, "upper_mark_eV": -0.8}}, "states_at_the_fermi_level_per_eV_per_atom": 0.28, "mean_states_per_eV_per_atom_in_ranges_from_the_fermi_level": {"−1.5 to 0 eV": 0.85, "−0.3 to 0 eV": 0.36, "0 to 0.3 eV": 0.33, "0 to 1.5 eV": 0.76}, "shares_at_the_fermi_level_percent": {"Ni 3d": 46, "Ti 3d": 31, "Ga 4p": 15, "Ga 4s": 1, "the rest": 8}, "states_at_the_fermi_level_per_eV_per_atom_of_its_element": {"Ni 3d": 0.26, "Ti 3d": 0.34, "Ga 4s": 0.008, "Ga 4p": 0.17}}, "structure": {"cell": {"a": 4.084, "c": 7.19}, "sites": [["Ni", "4f", "1/3", "2/3", 0.587], ["Ti", "2a", 0, 0, 0], ["Ga", "2c", "1/3", "2/3", 0.25]], "relaxed_in": "r²SCAN", "starting_structure": "a calculated one from the Open Quantum Materials Database"}, "ground_state": {"method": "r²SCAN", "program": "our DFT code", "energy_above_hull_meV_per_atom": 81, "magnetic_order": "none"}, "notes_on_the_results": {"notes": ["Within 1.5 eV of the Fermi level the density of states, per eV and atom and averaged over about 0.1 eV, is highest (1.62) at −1.10 eV. It stays above half of that from −1.33 to −0.53 eV. Within 1.5 eV of the Fermi level it is lowest (0.28) at −0.05 eV.", "The remaining notes are on the crystal's structure and ground state.", "The crystal lies 81 meV per atom above another structure of this formula, a measured one (COD 1522461) in space group Fm-3m."]}, "run_times": {"this_property": ["Our DFT code, r²SCAN single point with density of states (8 atoms, 500 k-points, 3,249-point k-mesh for the density of states): 57 s on 4 vCPUs (Intel Xeon)."]}}